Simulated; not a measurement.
{"property": "XPS core-level shifts at a defect", "host": "anatase TiO₂", "formula": "TiO2", "space_group": "I4_1/amd", "defect": "Al on a site of Ti next to an interstitial H", "symbol": "Al_Ti–H_i(0)", "charge": 0, "series": ["Core-level shifts of Al in anatase TiO₂", "Core-level shifts of the host's atoms around a guest on a site of Ti next to an interstitial H in anatase TiO₂"], "method": "Every value is calculated by DFT, and not measured, in the plane-wave PAW program VASP 6.6.1. The cell has 162 sites, on a lattice from r²SCAN in our DFT code, with one mean-value k-point, a cutoff of 410 eV and the PAW files Al_GW, H, O and Ti_sv. The start is the lowest state of this charge in an earlier search of many sites, shapes and spins, in r²SCAN and HSE06. Its relaxation is in the meta-GGA r²SCAN, as a closed shell. That state's bonds, charges and core levels are used to choose at most three atoms, within 5.5 Å of the defect. On that structure, r²SCAN, the screened hybrid HSE06 and the GGA PBEsol give each one's binding energy as the difference of two total energies (ΔSCF), without and with a whole core hole. Its electron leaves the cell, the valence electrons relax, and the atoms and the other core electrons are held. The hole has no spin, and there is no spin–orbit coupling. Such an energy holds a constant of the PAW file, so only its shift is given, from a reference in the same supercell. Our own code aligns each cell with the perfect one by its far atoms' core levels, and takes out the potential of a charged defect's images, as Kumagai and Oba's point charges (Phys. Rev. B 89, 195205) in the crystal's calculated static permittivity. Bader charges are from critic2, with the smooth valence density summed in the whole density's basins, so they can differ from all-electron ones. The warm-ups start from neutral atoms' density, which in a charged cell draws a harmless warning from VASP's mixer (BRMIX).", "definitions": "A positive shift is to a higher binding energy. It's that between two peaks of one sample, with one Fermi level, in the limit of few defects. A defect that moves the Fermi level also moves all the peaks together, which isn't counted. A charged defect's own potential is counted, with no screening by free carriers or by a nearby defect of the other sign. The initial-state part is from the Kohn–Sham core level in the ground state, and the screening part is the rest, which is negative where the electrons screen the hole better than at the reference. The final state is the one that an SCF with a closed shell reached, and there are no satellites, widths or intensities. Few atoms lie beside a dilute defect, so a shift doesn't show that its peak could be seen. A small v is a vacancy.", "lab_check": "This method missed its lab check, whose mark was a mean miss of 25%. On 36 shifts of a host's atom with one or two known bonds changed, r²SCAN's mean miss was 0.63 eV, or 56% of the measured shifts' mean size (59% in HSE06 and 52% in PBEsol). Of the 34 that were measured at 0.3 eV or more, it gave 33 the right sign and 1 almost no shift, but it gave the smaller shift of Si–H in silicon the wrong sign. All are lines of O, C, Si, Ge or As, so no metal's line was checked, and none was measured at a lone defect in a bulk crystal. They are of the same bond at a surface, at an interface or in a film, where its strain, screening and charge differ. Our shift was too large in 13 of the 14 where our defect was charged (mostly O–H), and too small in 15 of the 22 where it was neutral. On 6 shifts between two forms of a guest, mostly in heavily doped or implanted samples, r²SCAN's mean miss was 2.55 eV (89%), with every sign right. Most of that miss is from two shifts in SiO₂ between forms of opposite charge, which it made about 2.5 times too large.", "known_error": "In our tests in r²SCAN, a cell about twice as large moved 35 shifts at 16 charged defects by a mean 0.02 eV (1.5% of their mean size) and at most 0.08, and 12 shifts at 6 neutral ones by a mean 0.04 eV (6%) and at most 0.15, at a deep defect in silicon. A cutoff of 600 eV with harder PAW files for the light elements moved 20 shifts by a mean 0.01 eV (0.7%). Like atoms' core levels in the perfect cells differ by up to 0.04 eV, and mostly by under 0.01, so a shift of under 0.1 eV means little. Searching 61 defects again, with three times the random moves, found a lower state at 7 of their 183 stable charges (4%).", "notes": ["H has no core level.", "In our tests on a few gas molecules, the frozen core of this PAW file for Al put two Al 2p shifts a mean 0.15 eV (12%) off all-electron ΔSCF's in PySCF."], "lines": [{"line": "Al 2p", "atom": "Al1", "which": "the defect's own Al", "neighbours_in_r²SCAN": "6 O at 1.85 to 1.96 Å", "Bader_charge_in_r²SCAN_e": 2.52, "against": "the line of Al_Ti(-1) in the same crystal", "shift_eV": {"r²SCAN": 0.1, "HSE06": 0.11, "PBEsol": 0.08}, "agreement_between_methods": "The three methods don't settle the sign, as at least one is within 0.1 eV of zero. They span 0.03 eV.", "parts_in_r²SCAN_eV": {"initial_state": 0.08, "screening": 0.02}, "alignment_and_images_included_in_r²SCAN_eV": 0.07, "reference_sites_in_r²SCAN": [{"neighbours": "6 O at 1.90 to 1.92 Å", "Bader_charge_e": 2.52}]}, {"line": "O 1s", "atom": "O3", "which": "an O that is bonded to H, and is on or near a site of its own, 1.0 Å from the nearest part of the defect", "neighbours_in_r²SCAN": "1 H at 0.98 Å, 1 Al at 1.96 Å and 2 Ti at 2.10 to 2.22 Å", "Bader_charge_in_r²SCAN_e": -1.38, "against": "the line of O in the perfect crystal", "shift_eV": {"r²SCAN": 1.8, "HSE06": 1.79, "PBEsol": 1.66}, "agreement_between_methods": "The three methods agree on the sign. They span 0.14 eV, or 8% of their mean size.", "parts_in_r²SCAN_eV": {"initial_state": 0.64, "screening": 1.16}, "alignment_and_images_included_in_r²SCAN_eV": -0.02, "reference_sites_in_r²SCAN": [{"neighbours": "3 Ti at 1.93 to 1.99 Å", "Bader_charge_e": -1.16}]}, {"line": "O 1s", "atom": "O6", "which": "of the O at and around the defect, the one with the largest negative initial-state shift, which is on or near a site of its own, 1.9 Å from the nearest part of the defect", "neighbours_in_r²SCAN": "2 Ti at 1.90 to 1.91 Å and 1 Al at 1.91 Å", "Bader_charge_in_r²SCAN_e": -1.26, "against": "the line of O in the perfect crystal", "shift_eV": {"r²SCAN": -0.06, "HSE06": -0.1, "PBEsol": -0.05}, "agreement_between_methods": "The three methods agree that it's within 0.1 eV of zero. They span 0.05 eV.", "parts_in_r²SCAN_eV": {"initial_state": -0.32, "screening": 0.26}, "alignment_and_images_included_in_r²SCAN_eV": -0.02, "reference_sites_in_r²SCAN": [{"neighbours": "3 Ti at 1.93 to 1.99 Å", "Bader_charge_e": -1.16}]}], "structure_in_r²SCAN": {"shape": "One Al lies on a 6-fold site of Ti, with 6 O at 1.85 to 1.96 Å and 1 H at 2.29 Å. One H lies between the sites, with 1 O at 0.98 Å. Those two atoms are 2.29 Å apart.", "largest_force_eV_per_Å": 0.03, "triplet_above_the_closed_shell_at_this_structure_and_k_point_eV": 2.88, "nearest_and_most_shifted_atoms": {"columns": "atom, x, y and z (Å from the defect's middle), Bader charge (e), and initial-state shift (eV; Al 2p, O 1s and Ti 2p) from its own site in the perfect crystal, or for one of the defect's own atoms from its reference", "rows": ["Al1 0.612 -0.964 0.067 +2.52 +0.08", "H2 -0.612 0.964 -0.067 +0.67 –", "O3 0.357 0.956 -0.204 -1.38 +0.64", "O4 0.607 -2.768 -0.335 -1.27 -0.28", "O5 2.448 -0.842 0.409 -1.27 -0.29", "O6 0.594 -0.934 1.973 -1.26 -0.32", "O7 -1.271 -0.917 0.418 -1.27 -0.27", "O8 0.629 -0.850 -1.847 -1.26 -0.25", "O9 -1.290 2.905 0.463 -1.19 -0.01", "Ti10 0.630 3.016 0.079 +2.31 -0.09", "O11 -3.126 1.009 -0.358 -1.18 +0.01", "Ti12 0.605 0.964 -2.408 +2.32 +0.03", "O13 -1.300 1.013 -2.750 -1.17 +0.02", "O14 0.625 2.856 -1.874 -1.17 +0.06", "Ti15 0.600 -2.735 -2.318 +2.33 +0.00", "O16 -1.264 1.008 2.835 -1.17 +0.00", "O17 0.597 4.809 -0.345 -1.15 +0.19", "O18 0.595 0.985 -4.316 -1.16 +0.16"]}, "references": {"Al_Ti(-1)": "One Al lies on a 6-fold site of Ti, with 6 O at 1.90 to 1.92 Å."}, "primitive_cell_Å": ["-3.7775 0.0000 0.0000", "0.0000 -3.7775 0.0000", "1.8888 1.8888 4.7904"], "supercell_matrix": [[2, -1, 2], [1, -2, -2], [4, 1, 1]], "nearest_image_Å": 12.8}, "run_times": ["r²SCAN relaxation in VASP, with core levels and a triplet's single point, 2 runs (162 to 163 atoms): 877 to 1,189 s each on 16 vCPUs (AMD EPYC, Intel Xeon).", "r²SCAN relaxation of the perfect cell in VASP, with core levels and Bader charges (162 atoms): 393 s on 16 vCPUs (AMD EPYC).", "r²SCAN single point in VASP, and its Bader charges in critic2, 3 runs (162 to 163 atoms): 346 to 612 s each on 16 vCPUs (AMD EPYC).", "r²SCAN single points without a core hole and with each, in VASP, from a semilocal warm-up, 3 runs (162 to 163 atoms): 614 to 1,182 s each on 16 vCPUs (AMD EPYC).", "HSE06 single point without a core hole, in VASP, from a semilocal warm-up, 3 runs (162 to 163 atoms): 1,443 to 2,574 s each on 16 vCPUs (AMD EPYC, Intel Xeon).", "HSE06 single point with a core hole, in VASP, from a semilocal warm-up, 5 runs (162 to 163 atoms): 1,610 to 2,505 s each on 16 vCPUs (AMD EPYC, Intel Xeon).", "PBEsol single points without a core hole and with each, in VASP, from a semilocal warm-up, 3 runs (162 to 163 atoms): 368 to 724 s each on 16 vCPUs (AMD EPYC).", "PBEsol single point without a core hole, in VASP, from a semilocal warm-up (162 atoms): 159 s on 16 vCPUs (AMD EPYC)."]}